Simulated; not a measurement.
{"series": "Ions by the loss of OMe from MoOₙ(OMe)2, in the gas", "what_changes": "the number of O ligands, n", "about": "These values are gathered from the members' own records, and the series may have further members that aren't given here. A pair of members is compared in the methods that have both. The methods disagree on it if two put it in opposite orders, each by more than any stated margin, and it's otherwise too close to tell if one is within that margin. Signs are counted likewise. A percentage is null where the mean size is within the margin. Agreement between methods doesn't show that they're right.", "quantities": [{"quantity": "the threshold at 0 K of dissociative attachment, with the electron on what is lost, in eV", "methods_and_checks": ["A threshold is the least energy that an electron has to bring for the parts at rest, with no barrier or resonance calculated, and a negative one means that the step gives out energy. Single points in PySCF, in a triple-zeta basis with diffuse functions (quadruple zeta for CCSD(T)), on ωB97X-D3(BJ) structures, with a shared spin–orbit shift and, unless the value is vertical, zero-point energy. A member may never have been made. Each ion has the lowest form that any start reached. Other isomers weren't searched for, and may lie lower. Thresholds of attachment aren't checked against measurements."], "members": [{"member": "e⁻ + MoO(OMe)2 → MoO(OMe) + OCH3⁻", "note": "The methods disagree on the spin of MoO(OMe)2: the triplet is lower in PBE0-D3(BJ) and r²SCAN-D4, by up to 0.10 eV. The relaxed MoO(OMe)2 is taken as the singlet in every method.", "ωB97M-V": 2.42, "PBE0-D3(BJ)": 2.19, "r²SCAN-D4": 2.22, "B2GP-PLYP-D3(BJ)": 2.53, "CCSD(T)": 2.46}, {"member": "e⁻ + MoO2(OMe)2 → MoO2(OMe) + OCH3⁻", "ωB97M-V": 2.56, "PBE0-D3(BJ)": 2.64, "r²SCAN-D4": 2.73, "B2GP-PLYP-D3(BJ)": 2.79, "CCSD(T)": 2.66}], "agreement": {"margin": 0.05, "all methods": {"on_each_member's_sign": {"agree": 2, "disagree": 0}, "on_each_pair's_order": {"agree": 1, "disagree": 0}}, "PBE0-D3(BJ) against ωB97M-V": {"on_each_member's_sign": {"agree": 2, "disagree": 0}, "on_each_pair's_order": {"agree": 1, "disagree": 0}, "mean_difference": -0.075, "mean_absolute_difference_as_percent_of_the_mean_size": 6.2, "mean_absolute_difference_in_changes_between_members_as_percent_of_their_mean_size": 221.4}, "r²SCAN-D4 against ωB97M-V": {"on_each_member's_sign": {"agree": 2, "disagree": 0}, "on_each_pair's_order": {"agree": 1, "disagree": 0}, "mean_difference": -0.015, "mean_absolute_difference_as_percent_of_the_mean_size": 7.4, "mean_absolute_difference_in_changes_between_members_as_percent_of_their_mean_size": 264.3}, "B2GP-PLYP-D3(BJ) against ωB97M-V": {"on_each_member's_sign": {"agree": 2, "disagree": 0}, "on_each_pair's_order": {"agree": 1, "disagree": 0}, "mean_difference": 0.17, "mean_absolute_difference_as_percent_of_the_mean_size": 6.8, "mean_absolute_difference_in_changes_between_members_as_percent_of_their_mean_size": 85.7}, "CCSD(T) against ωB97M-V": {"on_each_member's_sign": {"agree": 2, "disagree": 0}, "on_each_pair's_order": {"agree": 1, "disagree": 0}, "mean_difference": 0.07, "mean_absolute_difference_as_percent_of_the_mean_size": 2.8, "mean_absolute_difference_in_changes_between_members_as_percent_of_their_mean_size": 42.9}}}, {"quantity": "the threshold at 0 K of dissociative ionisation, in eV", "methods_and_checks": ["A threshold is the least energy that an electron has to bring for the parts at rest, with no barrier or resonance calculated, and a negative one means that the step gives out energy. Single points in PySCF, in a triple-zeta basis with diffuse functions (quadruple zeta for CCSD(T)), on ωB97X-D3(BJ) structures, with a shared spin–orbit shift and, unless the value is vertical, zero-point energy. A member may never have been made. Each ion has the lowest form that any start reached. Other isomers weren't searched for, and may lie lower. The check that follows covers only the members that are marked as within it. On 16 measured thresholds of dissociative ionisation (of halomethanes, three hydrides and three carbonyls), ωB97M-V is off by a mean of 0.25 eV (2.1%), which passes the limit of 3% that was set beforehand, as do its trends."], "members": [{"member": "e⁻ + MoO(OMe)2 → MoO(OMe)⁺ + OCH3 + 2 e⁻", "note": "The methods disagree on the spin of MoO(OMe)2: the triplet is lower in PBE0-D3(BJ) and r²SCAN-D4, by up to 0.10 eV. The relaxed MoO(OMe)2 is taken as the singlet in every method.", "ωB97M-V": 11.49, "PBE0-D3(BJ)": 11.28, "r²SCAN-D4": 11.36, "B2GP-PLYP-D3(BJ)": 11.59, "CCSD(T)": 11.72}, {"member": "e⁻ + MoO2(OMe)2 → MoO2(OMe)⁺ + OCH3 + 2 e⁻", "ωB97M-V": 12.72, "PBE0-D3(BJ)": 12.62, "r²SCAN-D4": 12.59, "B2GP-PLYP-D3(BJ)": 12.59, "CCSD(T)": 12.74}], "agreement": {"margin": 0.05, "all methods": {"on_each_member's_sign": {"agree": 2, "disagree": 0}, "on_each_pair's_order": {"agree": 1, "disagree": 0}}, "PBE0-D3(BJ) against ωB97M-V": {"on_each_member's_sign": {"agree": 2, "disagree": 0}, "on_each_pair's_order": {"agree": 1, "disagree": 0}, "mean_difference": -0.155, "mean_absolute_difference_as_percent_of_the_mean_size": 1.3, "mean_absolute_difference_in_changes_between_members_as_percent_of_their_mean_size": 8.9}, "r²SCAN-D4 against ωB97M-V": {"on_each_member's_sign": {"agree": 2, "disagree": 0}, "on_each_pair's_order": {"agree": 1, "disagree": 0}, "mean_difference": -0.13, "mean_absolute_difference_as_percent_of_the_mean_size": 1.1, "mean_absolute_difference_in_changes_between_members_as_percent_of_their_mean_size": 0.0}, "B2GP-PLYP-D3(BJ) against ωB97M-V": {"on_each_member's_sign": {"agree": 2, "disagree": 0}, "on_each_pair's_order": {"agree": 1, "disagree": 0}, "mean_difference": -0.015, "mean_absolute_difference_as_percent_of_the_mean_size": 1.0, "mean_absolute_difference_in_changes_between_members_as_percent_of_their_mean_size": 18.7}, "CCSD(T) against ωB97M-V": {"on_each_member's_sign": {"agree": 2, "disagree": 0}, "on_each_pair's_order": {"agree": 1, "disagree": 0}, "mean_difference": 0.125, "mean_absolute_difference_as_percent_of_the_mean_size": 1.0, "mean_absolute_difference_in_changes_between_members_as_percent_of_their_mean_size": 17.1}}}, {"quantity": "the threshold at 0 K of dissociative attachment, with the electron on what remains, in eV", "methods_and_checks": ["A threshold is the least energy that an electron has to bring for the parts at rest, with no barrier or resonance calculated, and a negative one means that the step gives out energy. Single points in PySCF, in a triple-zeta basis with diffuse functions (quadruple zeta for CCSD(T)), on ωB97X-D3(BJ) structures, with a shared spin–orbit shift and, unless the value is vertical, zero-point energy. A member may never have been made. Each ion has the lowest form that any start reached. Other isomers weren't searched for, and may lie lower. Thresholds of attachment aren't checked against measurements."], "members": [{"member": "e⁻ + MoO(OMe)2 → MoO(OMe)⁻ + OCH3", "note": "The methods disagree on the spin of MoO(OMe)2: the triplet is lower in PBE0-D3(BJ) and r²SCAN-D4, by up to 0.10 eV. The relaxed MoO(OMe)2 is taken as the singlet in every method.", "ωB97M-V": 2.83, "PBE0-D3(BJ)": 2.78, "r²SCAN-D4": 2.88, "B2GP-PLYP-D3(BJ)": 3.09, "CCSD(T)": 2.98}, {"member": "e⁻ + MoO2(OMe)2 → MoO2(OMe)⁻ + OCH3", "ωB97M-V": 2.11, "PBE0-D3(BJ)": 2.33, "r²SCAN-D4": 2.55, "B2GP-PLYP-D3(BJ)": 2.59, "CCSD(T)": 2.34}], "agreement": {"margin": 0.05, "all methods": {"on_each_member's_sign": {"agree": 2, "disagree": 0}, "on_each_pair's_order": {"agree": 1, "disagree": 0}}, "PBE0-D3(BJ) against ωB97M-V": {"on_each_member's_sign": {"agree": 2, "disagree": 0}, "on_each_pair's_order": {"agree": 1, "disagree": 0}, "mean_difference": 0.085, "mean_absolute_difference_as_percent_of_the_mean_size": 5.5, "mean_absolute_difference_in_changes_between_members_as_percent_of_their_mean_size": 37.5}, "r²SCAN-D4 against ωB97M-V": {"on_each_member's_sign": {"agree": 2, "disagree": 0}, "on_each_pair's_order": {"agree": 1, "disagree": 0}, "mean_difference": 0.245, "mean_absolute_difference_as_percent_of_the_mean_size": 9.9, "mean_absolute_difference_in_changes_between_members_as_percent_of_their_mean_size": 54.2}, "B2GP-PLYP-D3(BJ) against ωB97M-V": {"on_each_member's_sign": {"agree": 2, "disagree": 0}, "on_each_pair's_order": {"agree": 1, "disagree": 0}, "mean_difference": 0.37, "mean_absolute_difference_as_percent_of_the_mean_size": 15.0, "mean_absolute_difference_in_changes_between_members_as_percent_of_their_mean_size": 30.6}, "CCSD(T) against ωB97M-V": {"on_each_member's_sign": {"agree": 2, "disagree": 0}, "on_each_pair's_order": {"agree": 1, "disagree": 0}, "mean_difference": 0.19, "mean_absolute_difference_as_percent_of_the_mean_size": 7.7, "mean_absolute_difference_in_changes_between_members_as_percent_of_their_mean_size": 11.1}}}]}